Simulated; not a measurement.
{"formula": "Zr2Rh3Ge", "space_group": "P6_3/mmc", "property": "electric field gradients and quadrupole couplings", "method": {"name": "r²SCAN", "program": "dft", "known_error": "In our tests on 74 crystals, 83 quadrupole couplings of various elements lay typically 10% from the measured ones, and within 25% four times in five, though small ones can be far off."}, "notes": ["The gradients are for atoms at rest. Vzz is the tensor's principal value of largest size. A coupling is the size of eQVzz/h, for the isotope's tabulated quadrupole moment Q (Stone, IAEA, INDC(NDS)-0833, 2021)."], "caution": "Some of these results are doubtful; see the notes after them.", "values": {"sites": {"Zr": {"Vzz_1e21_V_per_m2": 1.48, "asymmetry": 0.0, "isotope": "91Zr", "quadrupole_coupling_size_MHz": 6.31, "highest_NQR_line_MHz": 1.89}, "Rh": {"Vzz_1e21_V_per_m2": -5.14, "asymmetry": 0.32}, "Ge": {"Vzz_1e21_V_per_m2": -5.42, "asymmetry": 0.0, "Vzz_axis": "along c", "isotope": "73Ge", "quadrupole_coupling_size_MHz": 25.7, "highest_NQR_line_MHz": 4.28}}}, "structure": {"cell": {"a": 5.344, "c": 7.895}, "sites": [["Zr", "4f", "1/3", "2/3", 0.0603], ["Rh", "6h", 0.8301, 0.6602, 0.25], ["Ge", "2a", 0, 0, 0]], "relaxed_in": "r²SCAN", "starting_structure": "a calculated one from the Alexandria database"}, "ground_state": {"method": "r²SCAN", "program": "dft", "energy_above_hull_meV_per_atom": 99, "magnetic_order": "none"}, "notes_on_the_results": {"notes": ["By Löwdin's projections, Ge's p orbital along the axis of Vzz holds 1.03 electrons, and the two across it 1.02 each on average. These counts move charge from anions to cations, so they compare only between sites with like neighbours, and to about 0.03 electron. In our tests an imbalance of under 0.2 electron followed the gradient poorly.", "At Zr and Rh, a coarser mesh of k-points may change the gradient by up to a quarter, or by 0.04 × 10²¹ V/m² where it is small."]}, "run_times": {"this_property": ["r²SCAN single point with electric field gradients (12 atoms, 1,152 k-points): 10 s on 16 vCPUs (Intel Xeon).", "r²SCAN single point with electric field gradients (12 atoms, 567 k-points): 18 s on 4 vCPUs (Intel Xeon).", "r²SCAN single point (12 atoms, 567 k-points): 37 s on 4 vCPUs (Intel Xeon).", "Together these used 6.3 vCPU-minutes."]}}